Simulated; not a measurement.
{"formula": "SbP2O7", "space_group": "P2_1/c", "property": "orbital make-up of the electronic states", "method": {"name": "r²SCAN, with Löwdin's projections of the states", "program": "our DFT code", "known_error": "In our tests on 61 crystals, our DFT code and VASP agreed within 0.05 eV on a centre and 1 point on a share nine times in ten, but another choice of orbitals often changes a share by 10 to 60% of itself, and typically moves a centre by 0.1 eV, or by 0.3 for an early metal's d and 0.7 for a metal's p."}, "notes": ["Our DFT code projects the states on free atoms' orbitals, made orthogonal by Löwdin's method, and our own script averages over energy, so counts and shares are approximate.", "A shell's centre is the mean energy of the middle 80% of its filled states, over all its element's atoms, and its marks are the means around their 10% and 90% points. Its count includes its share of the bonds, so a formally empty shell has one too.", "What a shell has below the lowest energy that is counted, as in the 2s bands of N, O and F, is left out, so its count can be short.", "Energies are from the valence-band top, and states are counted down to −12 eV, or −17 for Sb 5s. A shell may have gaps between its marks, so its centre is a mean and needn't be a level. Weight in a distant band can pull a mark far out, and the centre too.", "The shares of the highest filled and the lowest empty state are means over any states that are degenerate with them. Those within 0.3 eV can differ, since a flatter band nearby can outweigh that state.", "The rest of the states lies in shells that aren't named, such as most elements' outer s, or in no orbital, as between the atoms.", "These states are calculated without spin–orbit coupling, which would split Sb 5p.", "The remaining notes are on the crystal's structure and ground state.", "A crystal with this formula and space group has been made, but this one began from another, predicted structure, and needn't have the same arrangement of atoms.", "r²SCAN can choose the wrong magnetic order, or give one to a crystal that really has none."], "caution": "The crystal's structure or ground state is in some doubt; see the notes after the results.", "values": {"filled_shells": {"Sb 5s": {"electrons_per_atom": 1.3, "centre_eV": -7.81, "lower_mark_eV": -12.9, "upper_mark_eV": -0.2}, "Sb 5p": {"electrons_per_atom": 1.2, "centre_eV": -8.01, "lower_mark_eV": -9.8, "upper_mark_eV": -4.6}, "P 3p": {"electrons_per_atom": 1.0, "centre_eV": -7.44, "lower_mark_eV": -10.0, "upper_mark_eV": -4.5}, "O 2p": {"electrons_per_atom": 4.8, "centre_eV": -5.18, "lower_mark_eV": -8.8, "upper_mark_eV": -3.1}}, "shares_within_0.3_eV_of_the_valence_band_top_percent": {"O 2p": 41, "Sb 5s": 41, "P 3p": 4, "Sb 5p": 1, "the rest": 13}, "shares_within_0.3_eV_of_the_conduction_band_bottom_percent": {"Sb 5s": 41, "O 2p": 41, "P 3p": 4, "Sb 5p": 1, "the rest": 13}, "shares_of_the_highest_filled_state_percent": {"O 2p": 46, "Sb 5s": 40, "P 3p": 2, "Sb 5p": 1, "the rest": 12}, "shares_of_the_lowest_empty_state_percent": {"Sb 5s": 42, "O 2p": 36, "P 3p": 6, "Sb 5p": 2, "the rest": 14}}, "structure": {"cell": {"a": 7.23, "b": 8.466, "c": 9.836, "beta": 110.45}, "sites": [["Sb", "4e", 0.2303, 0.0042, 0.2474], ["P", "4e", 0.1798, 0.7029, 0.4436], ["P", "4e", 0.4095, 0.238, 0.5425], ["O", "4e", 0.0574, 0.58, 0.3368], ["O", "4e", 0.1333, 0.6271, 0.8909], ["O", "4e", 0.1716, 0.6888, 0.5956], ["O", "4e", 0.2848, 0.1455, 0.09], ["O", "4e", 0.2983, 0.199, 0.3829], ["O", "4e", 0.3987, 0.663, 0.4507], ["O", "4e", 0.4735, 0.0929, 0.6379]], "relaxed_in": "r²SCAN", "starting_structure": "a calculated one from the Materials Project"}, "ground_state": {"method": "r²SCAN", "program": "our DFT code", "energy_above_hull_meV_per_atom": 73, "magnetic_order": "antiferromagnetic"}, "notes_on_the_results": {"notes": ["The remaining notes are on the crystal's structure and ground state.", "The crystal lies 73 meV per atom above another structure of this formula, one from the Materials Project in space group Pna2_1.", "In r²SCAN, a gap as narrow as this crystal's is often half the real one, or less.", "By the formula's charges, its Sb has a partly filled s shell, so in the real crystal those ions may split into two valences, and have no moments. In our tests the lowest forms of BaBiO₃, SrBiO₃ and BiO₂ had two Bi sites and no moments."]}, "run_times": {"this_property": ["Our DFT code, r²SCAN single point with density of states (40 atoms, 80 k-points, 336-point k-mesh for the density of states, spin-polarised): 5.6 min on 16 vCPUs (AMD EPYC)."]}}